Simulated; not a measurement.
{"formula": "ZnGaF6", "space_group": "R-3", "property": "band gap", "method": {"name": "HSE06, without phonons or spin–orbit coupling", "program": "dft", "known_error": "We have no test on such magnets, and in our tests on 44 magnetic insulators of 3d metals HSE06 missed the measured gap by 0.7 eV on average."}, "notes": ["The least direct gap is taken within one spin.", "HSE06's band edges were sought on its k-mesh, at points where the ground state's bands lie at or near their edges, and where its own levels pointed to a narrower gap. So a place that symmetry doesn't fix is usually taken from those bands, and is only rough.", "Coordinates of k are in the reciprocal axes of the conventional cell.", "The remaining notes are on the crystal's structure and ground state.", "r²SCAN can choose the wrong magnetic order, or give one to a crystal that really has none."], "caution": "The crystal's structure or ground state is in some doubt; see the notes after the results.", "values": {"band_gap_eV": 1.1, "gap_type": "indirect", "valence_top_at": "Γ", "conduction_bottom_at": "zone-boundary point k = (0.5, 0, 0.5)", "least_direct_gap_eV": 1.28, "least_direct_gap_at": "near k = (0.18, 0.18, 0.9)", "sizes_of_the_largest_moments_within_atomic_spheres_μB": {"Zn": 0.31, "F": 0.17}}, "structure": {"cell": {"a": 4.935, "c": 13.279}, "sites": [["Zn", "3a", 0, 0, 0], ["Ga", "3b", 0, 0, 0.5], ["F", "18f", 0.0046, 0.3711, 0.2486]], "relaxed_in": "r²SCAN", "starting_structure": "a calculated one from the Alexandria database"}, "ground_state": {"method": "r²SCAN", "program": "dft", "energy_above_hull_meV_per_atom": 82, "band_gap_eV": 0.09, "magnetic_order": "ferromagnetic", "kind_of_order_is_decided_in_this_method": false}, "notes_on_the_results": {"notes": ["Both edges belong to the minority spin.", "The remaining notes are on the crystal's structure and ground state.", "The magnetic order is undecided, since the lowest states are too close to rank with confidence.", "A distortion to a lower symmetry strains the crystal by up to 2.9% and shifts atoms by up to 0.05 Å, which is averaged out in the structure that is given."]}, "run_times": {"this_property": ["HSE06 single point with band energies, 2 runs (8 atoms, 80 k-points, spin-polarised): 28 s (bands at 7 k-points) and 29 s (bands at 14 k-points) on 16 vCPUs (Intel Xeon)."]}}